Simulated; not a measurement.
{"formula": "PbHgTc2O8", "space_group": "R-3m", "property": "effective masses", "method": {"name": "r²SCAN without spin–orbit coupling or phonons, as the bare bands' conductivity masses, averaged over each edge's carriers at 300 K", "program": "The DFT code and BoltzTraP2 26.3.1", "known_error": "Without spin–orbit coupling, masses in compounds of Tl, Pb, Bi, Po or At can be far off, and in our tests on two lead chalcogenides were about four times the measured ones or more."}, "notes": ["A carrier's mass is the harmonic mean over directions.", "The distance to the next band is the least at one k-point, among the states within 0.1 eV of the edge.", "A density-of-states mass gives the effective density of states at 300 K, and can lie under the conductivity mass where a band isn't parabolic.", "Spin–orbit coupling on its heavy atoms can change the masses markedly.", "Values are capped at 50 mₑ. A heavier mass is only rough, and the interpolation's noise can make it far too light.", "The remaining notes are on the crystal's structure and ground state.", "With spin–orbit coupling a gap in r²SCAN is usually too narrow, so it needn't be nearer the real one than the gap without."], "caution": "The crystal's structure or ground state is in some doubt; see the notes after the results.", "structure": {"cell": {"a": 6.134, "c": 21.549}, "sites": [["Pb", "3a", 0, 0, 0], ["Hg", "3b", 0, 0, 0.5], ["Tc", "6c", 0, 0, 0.2781], ["O", "6c", 0, 0, 0.357], ["O", "18h", 0.1549, 0.8451, 0.7458]], "relaxed_in": "r²SCAN", "starting_structure": "a calculated one from the Alexandria database"}, "values": {"electron_mass_mₑ": 1.3, "electron_masses_by_direction_mₑ": {"in the ab plane": 0.87, "along c": "over 50"}, "electron_density_of_states_mass_mₑ": 4.5, "effective_density_of_conduction_states_at_300_K_per_cm3": 2.4e+20, "conduction_bottom_at": "Γ", "distance_to_the_next_conduction_band_eV": 0.0, "hole_mass_mₑ": 2.7, "hole_masses_by_direction_mₑ": {"in the ab plane": 4.4, "along c": 1.5}, "hole_density_of_states_mass_mₑ": 2.1, "effective_density_of_valence_states_at_300_K_per_cm3": 7.6e+19, "valence_top_at": "Γ", "distance_to_the_next_valence_band_eV": 1.82}, "ground_state": {"method": "r²SCAN", "program": "dft", "energy_above_hull_meV_per_atom": 83, "magnetic_order": "none"}, "notes_on_the_results": {"notes": ["Electrons, whose edge lies at Γ: 0.87 mₑ in the ab plane and 580 along c, with a harmonic mean of 1.31. Their density-of-states mass, with all bands and valleys, is 4.52 mₑ. Two bands meet at the edge, to within 5 meV.", "The remaining notes are on the crystal's structure and ground state.", "The crystal's relaxation began in space group C2/m with 12 atoms in the primitive cell, and ended within 0.03 Å of the higher symmetry of space group R-3m.", "Started from a learned potential's guess instead, DFT relaxes the crystal into another form, with space group C2/m and 22.47 Å³ per atom, which is 28 meV per atom lower, and which the energy above the hull doesn't count.", "At its size, the gap in r²SCAN is typically 20 to 40% too narrow, by our tests, and can be under half the real one."]}, "run_times": {"this_property": ["r²SCAN single point with band energies, 5 runs (12 atoms, 96 k-points): from 9 s (bands at 69 k-points) to 17 s (bands at 320 k-points) on 16 vCPUs (Intel Xeon), summing to 70 s.", "BoltzTraP2, band interpolation and Boltzmann transport (12 atoms, 3 bands, 573 irreducible k-points): 6 s on 4 vCPUs (Intel Xeon).", "Together these used 19 vCPU-minutes."]}}